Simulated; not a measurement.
{"formula": "SrNiIn", "space_group": "Pnma", "property": "orbital make-up of the electronic states", "method": {"name": "r²SCAN, with Löwdin's projections of the states", "program": "our DFT code", "known_error": "In our tests on 61 crystals, our DFT code and VASP agreed within 0.05 eV on a centre and 1 point on a share nine times in ten, but another choice of orbitals often changes a share by 10 to 60% of itself, and typically moves a centre by 0.1 eV, or by 0.3 for an early metal's d and 0.7 for a metal's p."}, "notes": ["Our DFT code projects the states on free atoms' orbitals, made orthogonal by Löwdin's method, and our own script averages over energy, so counts and shares are approximate.", "A shell's centre is the mean energy of the middle 80% of its filled states, over all its element's atoms, and its marks are the means around their 10% and 90% points. Its count includes its share of the bonds, so a formally empty shell has one too.", "Energies are from the Fermi level, and states are counted down to −12 eV, or −17 for In 5s and In 5p. A shell may have gaps between its marks, so its centre is a mean and needn't be a level. Weight in a distant band can pull a mark far out, and the centre too.", "Densities of states are of both spins, and are converged to about 5%, except beside narrow peaks and in dips. Those at the Fermi level are averaged over about 0.1 eV, so beside a steep edge they take in its tail.", "The rest of the states lies in shells that aren't named, such as most elements' outer s, or in no orbital, as between the atoms. Most metals' empty p shells aren't projected on, so their neighbours' counts and shares take in part of that weight.", "The empty d shell of Sr is projected on for the shares, and not for the counts.", "The d shell of Sr is wide enough to take in part of the neighbours' states, so its weight at the Fermi level can be too high.", "These states are calculated without spin–orbit coupling, which would split In 5p."], "structure": {"cell": {"a": 7.524, "b": 4.435, "c": 8.357}, "sites": [["Sr", "4c", 0.0309, 0.25, 0.1776], ["Ni", "4c", 0.2892, 0.25, 0.8792], ["In", "4c", 0.1457, 0.25, 0.5624]], "relaxed_in": "r²SCAN", "starting_structure": "a calculated one from the Alexandria database"}, "values": {"filled_shells": {"Ni 3d": {"electrons_per_atom": 9.1, "centre_eV": -1.25, "lower_mark_eV": -1.9, "upper_mark_eV": -0.8}, "In 5s": {"electrons_per_atom": 1.5, "centre_eV": -5.49, "lower_mark_eV": -7.3, "upper_mark_eV": -2.1}, "In 5p": {"electrons_per_atom": 2.6, "centre_eV": -2.07, "lower_mark_eV": -4.6, "upper_mark_eV": -0.3}}, "states_at_the_fermi_level_per_eV_per_atom": 0.61, "mean_states_per_eV_per_atom_in_ranges_from_the_fermi_level": {"−1.5 to 0 eV": 1.93, "−0.3 to 0 eV": 0.78, "0 to 0.3 eV": 0.55, "0 to 1.5 eV": 0.52}, "shares_at_the_fermi_level_percent": {"Ni 3d": 34, "In 5p": 33, "Sr 4d": 22, "In 5s": 2, "the rest": 9}, "states_at_the_fermi_level_per_eV_per_atom_of_its_element": {"Sr 4d": 0.4, "Ni 3d": 0.63, "In 5s": 0.044, "In 5p": 0.61}}, "ground_state": {"method": "r²SCAN", "program": "our DFT code", "energy_above_hull_meV_per_atom": 123, "magnetic_order": "none"}, "notes_on_the_results": {"notes": ["Within 1.5 eV of the Fermi level the density of states, per eV and atom and averaged over about 0.1 eV, is highest (5.99) at −1.15 eV. It stays above half of that from −1.38 to −1.02 eV. Within 1.5 eV of the Fermi level it is lowest (0.41) at the upper end of that range.", "The remaining notes are on the crystal's structure and ground state.", "Another structure of this formula, one from Alexandria in space group C2/m, lies 79 meV per atom below the crystal."]}, "run_times": {"this_property": ["Our DFT code, r²SCAN single point with density of states, 2 runs (12 atoms, 200 k-points, 1,080-point k-mesh for the density of states): 57 to 59 s each on 16 vCPUs (Intel Xeon).", "Of these, the runs added for the analysis of the shells (methods run: r²SCAN) used 16 vCPU-minutes.", "Of these, the runs added for the analysis of the Fermi level (methods run: r²SCAN) used 15 vCPU-minutes.", "A calculation may also rest on runs that weren't added for it."]}}